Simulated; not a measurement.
{"formula": "Fe2Rh", "space_group": "Cmcm", "property": "Bader charges", "method": {"name": "r²SCAN, with Bader's analysis of the density", "program": "our DFT code", "known_error": "In our tests on over 100 crystals, our DFT code's and VASP's mean charges of an element differed by 0.01 e in the median, and by about 0.3 e at most, in perchlorates, where our DFT code's match a calculation with all the electrons."}, "notes": ["Sites are numbered by element in the order of the structure's list, and are given only where an element's atoms differ by 0.05 e or more.", "A Bader charge is not an oxidation state: in a salt it's usually smaller, and in an alloy it also counts how the atoms share the space.", "Our own script averages the atoms' charges, and gives any maximum of the density on a bond between two like atoms of a non-metal or metalloid to those atoms.", "Electrons between the atoms, as in an electride, count as an atom's unless the density has a maximum there.", "The remaining notes are on the crystal's structure and ground state.", "r²SCAN puts the magnetic metals Cr, Fe and Co too low in energy beside many of their compounds, so one that has been made can seem unstable, most of all where that element is among its competing phases.", "r²SCAN can give a metal moments that are too large, or that the real one lacks, and can choose the wrong order."], "caution": "The crystal's structure or ground state is in some doubt; see the notes after the results.", "values": {"mean_charges_e": {"Fe": 0.36, "Rh": -0.72}, "charges_of_unlike_sites_e": {"Fe1": 0.49, "Fe2": 0.23}, "mean_basin_volumes_Å3": {"Fe": 11.1, "Rh": 16.4}}, "structure": {"cell": {"a": 2.935, "b": 12.592, "c": 4.184}, "sites": [["Fe", "4c", 0, 0.0876, 0.25], ["Fe", "4c", 0, 0.7495, 0.25], ["Rh", "4c", 0, 0.417, 0.25]], "relaxed_in": "r²SCAN", "starting_structure": "a calculated one from the Alexandria database"}, "ground_state": {"method": "r²SCAN", "program": "our DFT code", "energy_above_hull_meV_per_atom": 9, "magnetic_order": "ferromagnetic"}, "notes_on_the_results": {"notes": ["The remaining notes are on the crystal's structure and ground state.", "Another structure of this formula, one from OQMD in space group I4/mmm, lies 5 meV per atom below the crystal.", "The ground state leaves out spin–orbit coupling, which is strong on Rh, and can change or remove the moments, and with them the order and any gap."]}, "run_times": {"this_property": ["Our DFT code, r²SCAN single point with Bader charges (6 atoms, 1,120 k-points, spin-polarised): 2.7 min on 4 vCPUs (Intel Xeon)."]}}